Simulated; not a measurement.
{"formula": "Sr2FeRh2", "space_group": "C2/c", "property": "electric field gradients and quadrupole couplings", "method": {"name": "r²SCAN", "program": "dft", "known_error": "In our tests on 74 crystals, none a known magnet or with a U, 83 quadrupole couplings lay typically 10% from the measured ones, but small ones can be far off, and in four salts with nearly degenerate d orbitals Fe's Mössbauer splittings were mostly 1.6 to 3 times too large."}, "notes": ["The gradients are for atoms at rest. Vzz is the tensor's principal value of largest size. A coupling is the size of eQVzz/h, for the isotope's tabulated quadrupole moment Q (Stone, IAEA, INDC(NDS)-0833, 2021).", "The remaining notes are on the crystal's structure and ground state.", "r²SCAN puts the magnetic metals Cr, Fe and Co too low in energy beside many of their compounds, so one that has been made can seem unstable, most of all where that element is among its competing phases.", "r²SCAN can give a metal moments that are too large, or that the real one lacks, and can choose the wrong order."], "caution": "Some of these results are doubtful; see the notes after them.", "structure": {"cell": {"a": 10.143, "b": 6.059, "c": 7.604, "beta": 101.57}, "sites": [["Sr", "8f", 0.1498, 0.1254, 0.1451], ["Fe", "4e", 0, 0.5737, 0.25], ["Rh", "8f", 0.1272, 0.3627, 0.5053]], "relaxed_in": "r²SCAN", "starting_structure": "a calculated one from the Alexandria database"}, "values": {"sites": {"Sr": {"Vzz_1e21_V_per_m2": 7.33, "asymmetry": 0.81, "isotope": "87Sr", "quadrupole_coupling_size_MHz": 54.0, "highest_NQR_line_MHz": 8.51}, "Fe": {"Vzz_1e21_V_per_m2": 4.93, "asymmetry": 1.0}, "Rh": {"Vzz_1e21_V_per_m2": -10.1, "asymmetry": 0.37}}}, "ground_state": {"method": "r²SCAN", "program": "dft", "energy_above_hull_meV_per_atom": 57, "magnetic_order": "antiferromagnetic"}, "notes_on_the_results": {"notes": ["At Fe and Rh, a coarser mesh of k-points may change the gradient by up to a quarter, or by 0.04 × 10²¹ V/m² where it is small.", "The gradients are those of the magnetic state, whose order, uneven filling of the orbitals or slight distortion can give a site a gradient or an asymmetry that the structure's symmetry forbids. Where it makes a site's atoms differ, the largest is given. Vzz runs from −10.1 to −8.6 at Rh. An NQR line leaves out the hyperfine field of that order, which would split it.", "Where the asymmetry is near 1, Vzz's sign and axis say little.", "The remaining notes are on the crystal's structure and ground state.", "In its magnetic order, a distortion strains the crystal by up to 0.5% and shifts atoms by up to 0.03 Å, which is averaged out in the structure that is given."]}, "run_times": {"this_property": ["r²SCAN single point with electric field gradients, 2 runs (20 atoms, spin-polarised): 2.2 min (216 k-points) and 5.3 min (462 k-points) on 16 vCPUs (AMD EPYC)."]}}